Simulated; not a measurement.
{"material": "amorphous Hf₀.₉B₀.₁O₁.₉₅ on GaN", "family": "amorphous insulators on GaN and silicon carbide", "design": {"channel": "GaN", "host": "Hf", "guest": "B", "share": 0.1, "nitrogen": 0}, "what": "one cell of amorphous Hf₀.₉B₀.₁O₁.₉₅", "formula": "Hf31B4O68", "method": "Quenched from the melt with the learned potential PET-MAD, which also gave the vibrations, and relaxed with its cell in r²SCAN (our DFT code). The gap with vibrations is from one snapshot, so its difference from the gap at rest is noisy. A gap is at Γ. It passes over one filled level for every 20 anions, and up to as many empty ones that are spread over fewer than ten atoms. The optical permittivity is from r²SCAN in VASP.", "check_against_measurements": {"summary": "Barriers for holes were compared with 18 photoemission values from three groups, mostly of simple oxides on GaN. A change of insulator within one group's values was 0.63 eV off, against 1.03 eV for predicting no change, but among the metal oxides alone it was hardly better than predicting no change. Barriers for electrons failed the same check (1.6 eV off, no better than no change), and oxynitrides, the interface's own dipole and the other properties are unchecked.", "properties": {"barrier for holes": {"bar": "missed, with an error in a change of 0.63 eV, where 0.5 was allowed and predicting no change gives 1.03", "least_change_taken_as_resolved": "0.65 eV"}}, "failed": {"barrier for electrons": "an error in a change of 1.63 eV, against a bar of 0.50 and 1.60 for predicting no change"}}, "known_limit": "Against 12 measured cases on GaN and SiC, ten of this method's conduction edges were within about 0.8 eV, as often high as low. MgO's was about 3 eV too low, and that of an oxide of Al and Ti 1.5 eV too high. So a change in the barrier for electrons between insulators was no better than predicting none.", "caveats": ["By our own rule, a cell is partly crystallised if its cations' strongest Bragg peak is over half a perfect crystal's. Glassy ones have 0.15 to 0.4 of it, and some lie between.", "The hybrid's gaps of these glasses can miss those of real films by about 2 eV either way. Silica's is 9.9 eV against a measured 8.9 (Afanas'ev and Stesmans, 2000), and MgO's barriers on GaN are 2.3 eV for holes and 0.1 for electrons, against a measured 1.2 and 2.8 (Supardan and colleagues, 2019)."], "quench_ps": 14.1, "partly_crystallised": false, "density_g_cm3": 7.876, "optical_permittivity_zz": 3.715, "gap_ev": {"r2scan": 4.786, "hse06": 5.878, "dielectric_dependent_pbe0": 6.82, "dielectric_dependent_pbe0_with_vibrations": 6.366}, "cations": {"B": {"anions_around": 3.0, "median_bond_angstrom": 1.372}, "Hf": {"anions_around": 6.258, "median_bond_angstrom": 2.096}}, "largest_force_left_ev_angstrom": 0.028, "structure_from_learned_potential": {"lattice_angstrom": [[11.217, 0.0, 0.0], [0.0, 11.217, 0.0], [0.0, 0.0, 11.217]], "sites_fractional": [["O", 0.8868, 0.2916, 0.9414], ["Hf", 0.6864, 0.0332, 0.6849], ["Hf", 0.677, 0.5414, 0.2825], ["Hf", 0.6746, 0.5937, 0.9569], ["O", 0.2646, 0.3134, 0.0882], ["O", 0.778, 0.4653, 0.8961], ["O", 0.9991, 0.5758, 0.1033], ["Hf", 0.8976, 0.7295, 0.1502], ["Hf", 0.1183, 0.6027, 0.9719], ["Hf", 0.3844, 0.406, 0.9893], ["O", 0.2908, 0.96, 0.3059], ["O", 0.0781, 0.3912, 0.2589], ["Hf", 0.1491, 0.9098, 0.8992], ["Hf", 0.7209, 0.2832, 0.8593], ["O", 0.1679, 0.1142, 0.8917], ["O", 0.7034, 0.707, 0.8221], ["O", 0.0413, 0.2541, 0.7536], ["O", 0.7217, 0.0641, 0.3248], ["Hf", 0.7117, 0.4432, 0.5907], ["O", 0.3247, 0.1795, 0.6513], ["Hf", 0.7315, 0.8811, 0.3477], ["B", 0.7715, 0.3326, 0.2209], ["O", 0.3854, 0.1102, 0.0998], ["O", 0.817, 0.0548, 0.5594], ["O", 0.2056, 0.777, 0.4896], ["O", 0.0476, 0.0853, 0.5849], ["O", 0.6649, 0.2089, 0.0107], ["Hf", 0.9828, 0.3751, 0.1176], ["O", 0.8564, 0.3799, 0.6842], ["Hf", 0.9628, 0.4106, 0.8258], ["O", 0.8141, 0.8989, 0.186], ["O", 0.8211, 0.1552, 0.7672], ["Hf", 0.4002, 0.87, 0.7603], ["O", 0.7975, 0.8891, 0.7275], ["O", 0.2526, 0.6716, 0.0726], ["O", 0.4917, 0.7206, 0.7856], ["O", 0.7734, 0.2855, 0.5037], ["Hf", 0.2002, 0.1384, 0.0736], ["O", 0.7952, 0.6128, 0.6497], ["O", 0.3967, 0.8277, 0.1016], ["O", 0.4863, 0.1629, 0.3147], ["O", 0.0437, 0.3298, 0.5127], ["Hf", 0.9426, 0.9355, 0.6179], ["O", 0.2263, 0.1613, 0.2615], ["O", 0.5211, 0.5586, 0.3574], ["O", 0.5553, 0.9014, 0.6619], ["B", 0.2088, 0.0522, 0.3135], ["O", 0.4278, 0.2698, 0.8873], ["O", 0.671, 0.3426, 0.2891], ["B", 0.2528, 0.685, 0.55], ["O", 0.0355, 0.1991, 0.0704], ["O", 0.5776, 0.1302, 0.5705], ["Hf", 0.1075, 0.8493, 0.3606], ["O", 0.003, 0.5805, 0.8145], ["O", 0.7679, 0.528, 0.4422], ["O", 0.6218, 0.3679, 0.734], ["O", 0.3071, 0.6981, 0.66], ["O", 0.6491, 0.617, 0.1269], ["O", 0.8577, 0.0339, 0.9925], ["Hf", 0.8792, 0.6726, 0.4933], ["O", 0.2969, 0.7984, 0.912], ["O", 0.4734, 0.3867, 0.1394], ["O", 0.0221, 0.5896, 0.4335], ["O", 0.5941, 0.1474, 0.7952], ["O", 0.5535, 0.5794, 0.6059], ["Hf", 0.7593, 0.0711, 0.1306], ["Hf", 0.4501, 0.9559, 0.207], ["Hf", 0.1751, 0.118, 0.7074], ["Hf", 0.9216, 0.2281, 0.5931], ["O", 0.043, 0.7692, 0.9198], ["O", 0.9448, 0.8537, 0.4419], ["Hf", 0.3737, 0.2804, 0.2418], ["Hf", 0.4004, 0.5685, 0.7633], ["O", 0.1632, 0.9646, 0.0634], ["Hf", 0.4818, 0.2581, 0.6773], ["O", 0.5925, 0.0117, 0.0993], ["Hf", 0.9672, 0.1325, 0.9037], ["O", 0.8343, 0.2348, 0.1892], ["O", 0.818, 0.4403, 0.1834], ["Hf", 0.5095, 0.1184, 0.9673], ["O", 0.0783, 0.4207, 0.9669], ["O", 0.4498, 0.9826, 0.8781], ["Hf", 0.1246, 0.4472, 0.4158], ["O", 0.512, 0.5181, 0.9075], ["O", 0.1006, 0.0246, 0.3578], ["O", 0.0129, 0.9842, 0.7914], ["O", 0.5469, 0.3474, 0.5107], ["O", 0.9718, 0.7596, 0.6459], ["O", 0.3872, 0.4219, 0.6621], ["Hf", 0.4278, 0.484, 0.4831], ["O", 0.5641, 0.871, 0.3102], ["O", 0.7242, 0.7914, 0.5071], ["O", 0.8012, 0.6968, 0.3024], ["Hf", 0.6349, 0.1972, 0.4128], ["Hf", 0.8874, 0.724, 0.8067], ["B", 0.3187, 0.7647, 0.0344], ["O", 0.0502, 0.7865, 0.2123], ["O", 0.2607, 0.5713, 0.4974], ["O", 0.2761, 0.5228, 0.8845], ["O", 0.831, 0.7051, 0.9873], ["O", 0.314, 0.3828, 0.3783], ["O", 0.2374, 0.9471, 0.7325], ["Hf", 0.6374, 0.7319, 0.6598]]}, "structure_after_r2scan": {"lattice_angstrom": [[11.075, -0.105, -0.209], [-0.105, 11.177, -0.27], [-0.209, -0.27, 11.363]], "sites_fractional": [["O", 0.9002, 0.3011, 0.9196], ["Hf", 0.6687, 0.0308, 0.679], ["Hf", 0.6811, 0.5452, 0.2846], ["Hf", 0.6594, 0.603, 0.9623], ["O", 0.2637, 0.3178, 0.0957], ["O", 0.7263, 0.4488, 0.945], ["O", 0.9768, 0.5765, 0.0999], ["Hf", 0.8725, 0.7289, 0.1527], ["Hf", 0.1073, 0.6099, 0.9871], ["Hf", 0.376, 0.4123, 0.9964], ["O", 0.2882, 0.9614, 0.302], ["O", 0.0723, 0.396, 0.2553], ["Hf", 0.1527, 0.9065, 0.8976], ["Hf", 0.7245, 0.2924, 0.8527], ["O", 0.168, 0.111, 0.89], ["O", 0.7057, 0.6654, 0.8081], ["O", 0.0656, 0.2505, 0.7399], ["O", 0.7381, 0.0794, 0.3216], ["Hf", 0.7224, 0.4473, 0.5937], ["O", 0.3231, 0.1779, 0.655], ["Hf", 0.746, 0.898, 0.3708], ["B", 0.7686, 0.3291, 0.2248], ["O", 0.388, 0.1207, 0.0935], ["O", 0.783, 0.0178, 0.5398], ["O", 0.2118, 0.7817, 0.4857], ["O", 0.0338, 0.0755, 0.5877], ["O", 0.6829, 0.1964, 0.9943], ["Hf", 0.9702, 0.3782, 0.1153], ["O", 0.866, 0.3763, 0.7026], ["Hf", 0.0108, 0.3986, 0.8233], ["O", 0.8106, 0.9, 0.2], ["O", 0.8239, 0.1401, 0.7556], ["Hf", 0.4032, 0.8642, 0.7601], ["O", 0.7779, 0.8781, 0.7311], ["O", 0.2602, 0.6739, 0.0705], ["O", 0.4932, 0.7141, 0.7744], ["O", 0.778, 0.281, 0.5122], ["Hf", 0.1967, 0.1421, 0.0711], ["O", 0.8132, 0.6068, 0.6441], ["O", 0.4059, 0.8351, 0.1057], ["O", 0.4843, 0.1526, 0.3099], ["O", 0.0481, 0.3334, 0.5121], ["Hf", 0.9244, 0.9291, 0.6247], ["O", 0.2284, 0.1615, 0.2558], ["O", 0.5192, 0.5545, 0.3461], ["O", 0.5429, 0.8939, 0.65], ["B", 0.2076, 0.0546, 0.307], ["O", 0.4291, 0.2785, 0.8987], ["O", 0.6702, 0.3304, 0.2926], ["B", 0.2522, 0.689, 0.5459], ["O", 0.0306, 0.2016, 0.0615], ["O", 0.5696, 0.13, 0.5638], ["Hf", 0.1081, 0.8549, 0.3603], ["O", 0.9912, 0.5722, 0.8278], ["O", 0.7716, 0.5184, 0.4395], ["O", 0.626, 0.3763, 0.7264], ["O", 0.2915, 0.6989, 0.6635], ["O", 0.6809, 0.6374, 0.1354], ["O", 0.8623, 0.022, 0.9957], ["Hf", 0.885, 0.6688, 0.4909], ["O", 0.3054, 0.7984, 0.9141], ["O", 0.4792, 0.3914, 0.1385], ["O", 0.0301, 0.5858, 0.4384], ["O", 0.5868, 0.1602, 0.7844], ["O", 0.5727, 0.5766, 0.5859], ["Hf", 0.7654, 0.0655, 0.1349], ["Hf", 0.4577, 0.9712, 0.2172], ["Hf", 0.1774, 0.1062, 0.7071], ["Hf", 0.9335, 0.2336, 0.5922], ["O", 0.045, 0.768, 0.9195], ["O", 0.9492, 0.855, 0.4483], ["Hf", 0.3816, 0.2818, 0.2364], ["Hf", 0.3748, 0.5716, 0.77], ["O", 0.1646, 0.9655, 0.0603], ["Hf", 0.4826, 0.2646, 0.6647], ["O", 0.5931, 0.0222, 0.1046], ["Hf", 0.9555, 0.1203, 0.9012], ["O", 0.8378, 0.2381, 0.1835], ["O", 0.8097, 0.4399, 0.1935], ["Hf", 0.5149, 0.1261, 0.9661], ["O", 0.0857, 0.4239, 0.9854], ["O", 0.4763, 0.9786, 0.8738], ["Hf", 0.1316, 0.4451, 0.4122], ["O", 0.4819, 0.5441, 0.9229], ["O", 0.0989, 0.0315, 0.353], ["O", 0.0093, 0.9762, 0.7924], ["O", 0.5438, 0.3447, 0.5041], ["O", 0.9732, 0.7633, 0.6523], ["O", 0.3897, 0.432, 0.6596], ["Hf", 0.4372, 0.4902, 0.4778], ["O", 0.5733, 0.8963, 0.3255], ["O", 0.7291, 0.7838, 0.5114], ["O", 0.8028, 0.6986, 0.3174], ["Hf", 0.6371, 0.1944, 0.4129], ["Hf", 0.8854, 0.716, 0.8068], ["B", 0.3274, 0.7691, 0.0359], ["O", 0.0373, 0.7818, 0.218], ["O", 0.2695, 0.5764, 0.4892], ["O", 0.2456, 0.5159, 0.8727], ["O", 0.821, 0.7236, 0.9811], ["O", 0.3158, 0.3809, 0.3731], ["O", 0.2402, 0.9408, 0.7368], ["Hf", 0.6416, 0.7322, 0.6578]]}, "run_times": ["r²SCAN and HSE06 on the channel's crystal in our DFT code (4 atoms): 11 s on 16 vCPUs (Intel Xeon).", "melt, quench and vibrations of the glass with PET-MAD, 6 runs (103 atoms): 1,745 to 2,161 s each on 4 vCPUs (AMD EPYC).", "r²SCAN relaxation of the glass in our DFT code, 6 runs (103 atoms): 133 to 695 s each on 16 vCPUs (AMD EPYC, Intel Xeon).", "levels of the glass in our DFT code, once with HSE06 and twice with dielectric-dependent PBE0, 6 runs (103 atoms): 471 to 980 s each on 16 vCPUs (AMD EPYC).", "melt and quench of the insulator on the channel with PET-MAD, 10 runs (286 atoms): 1,378 to 2,727 s each on 16 vCPUs (AMD EPYC, Intel Xeon).", "r²SCAN relaxation of the stack in our DFT code, 10 runs (376 atoms): 336 to 963 s each on 16 vCPUs (AMD EPYC, Intel Xeon)."]}